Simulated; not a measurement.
{"defect": "interstitial C", "place": "6.2 Å into the 4H-SiC from interface 2, 4H-SiC(1-100) under SiO₂", "stack": "SiO₂ on 4H-SiC(1-100)", "series": ["interstitial C in a stack of SiO₂ on 4H-SiC(1-100), by its depth at interface 2, 4H-SiC(1-100) under SiO₂"], "model": "The clean cell has 265 atoms and is 12.3 × 10.1 Å in the plane. It repeats 13 Å of 4H-SiC and 12 Å of amorphous SiO₂, with no vacuum. In the plane the 4H-SiC has r²SCAN's lattice constant (a = 3.078 Å). The film is one small, fully bonded network of about 2.2 g/cm³, which stands in for the glass. Interface 1 has seven Si–O, four C–Si and three C–O bonds to the film. Interface 2 has seven Si–O, five C–Si and two C–O bonds to the film. The cell is one of 48 networks that were annealed by switching bonds under a model of springs, with four H atoms on chosen sorts of site. The learned potential PET-MAD relaxed the lowest, and r²SCAN chose among eight for a low energy, a clean gap, a small field in the channel and a usual density. The cell was aged until 47 anneals and pushes with PET-MAD proposed nothing that r²SCAN put 0.01 eV lower. r²SCAN then relaxed its atoms and its period. A real interface has many local structures, and this is only one.", "method": "Plane-wave PAW DFT in our DFT code, with waves that fade out about a cutoff of 510 eV and end at 561, the one k-point (¼, ¼, ¼) and 0.01 eV of Gaussian smearing. The meta-GGA r²SCAN and the screened hybrid HSE06 each relaxed all the atoms, at a fixed lattice. The learned potential PET-MAD, which knows no charge, relaxed 70 starts near this site and proposed 30 forms. Rough neutral single points, and then the relaxed states' orbitals, suggested which charges could be stable with the Fermi level between about -0.2 and 3.4 eV on HSE06's scale below. No charge past ±4 was tried, nor past ±2 in a cell that differs from the clean one only by an O atom or an added H. r²SCAN relaxed the likeliest forms, and some that were built by rule, with the charge +4, +3, +2, +1, 0, −1 or −2. In each charge that it held, it also relaxed any new form among the lowest two that another learned potential found from those forms and 32 or more distortions. That search had two rounds, whose starts and forms are counted together, repeats included. The second had more and other distortions, and handed up to twice as many forms to r²SCAN. HSE06 relaxed the lowest of them and further starts, with the charge +2, +1, 0, −1 or −2. Each charge's lowest state was then solved again, in every functional, with a free spin and a search for lower electronic states. A charge counts only if it stays at the defect. Its periodic images are removed by this study's own solution of Komsa and Pasquarello's model, with a Gaussian charge and a fitted dipole between layers of calculated permittivity, lined up at the far atoms. As a check, HSE06 relaxed each state again in a cell of twice the area, without that search. A layer's band edges are calculated apart, in the same functional on a k-mesh, and lined up by the potential at its inner atoms. They are the bulk material's, and lack a thin layer's confinement, though a monolayer's are those of the lone sheet. A crystal's have r²SCAN's shift from spin–orbit coupling, which nothing else has, and a glass's lie in the tails of its bands. No energy has vibrations or temperature.", "known_errors": "Against 10 measured levels of dangling bonds at Si and SiC under SiO₂, HSE06 was 0.58 eV off on average (28% of the gap). That failed our check, as it did no better between like cases than predicting no change. On Si its +1/0 levels were on average 0.31 eV too low (28%), and its 0/−1 levels 0.13 eV too high (12%). On SiC those of a C adatom over a second-layer C, which may not be the measured centre, were 2.01 eV too high (62%). On the hollow site, which was tried afterwards, its +1/0 level was 0.43 eV too low (13%), and its 0/−1 level 0.92 eV too high (28%). Against 46 measured levels of main-group defects in bulk crystals, placed in the middle of such stacks' channels, HSE06 gave a value for 43, and was 0.13 eV off on average (7% of the gap). That missed our marks, but beat predicting no change between like cases. Against 24 measured levels of transition metals placed likewise, HSE06 was 0.18 eV off on average (13% of the gap). That passed our check. Against 9 measured levels in insulators, which are less surely assigned, HSE06 gave a value for 7, and was 0.54 eV off on average (8% of the insulator's calculated gap), mostly too low. That missed our marks, but beat predicting no change between like cases. Against 36 measured valence offsets at insulators, HSE06 was 0.73 eV off on average (36% of their size), mostly too low. That missed our marks, but beat predicting no change between like cases. HSE06's isotropic hyperfine couplings were a median of 22% from 9 measured ones. That missed our marks, but beat predicting no change between like cases. A 4×4 k-mesh moved r²SCAN's formation energies of seven defects by up to 0.03 eV (about 1%) in a stack on Si that is 12 Å wide, and a Si vacancy's by 0.18 eV (about 5%) in one of 11 Å. The search for forms had one round unless the method says two, and it can miss a lower one, above all in a glass. After one round, a harder search put some charge over 0.1 eV lower in r²SCAN in 18 of 70 random defects, by 0.55 eV on average (19% of those formation energies) and up to 1.3. After two, a third round did so in 8 of 50 others, by 0.47 eV on average (23% of those formation energies) and up to 1.0. A state with fewer than two unpaired electrons had our DFT code's light search for lower electronic states, and its standard one lowered none of 180 such states. In 139 defects, VASP's r²SCAN levels on the same structures differed by 0.02 eV on average (0.8% of the first layer's HSE06 gap).", "notes": ["In charge −2 the atoms ended in different forms in HSE06 and r²SCAN, so part of their difference is one of structure.", "In HSE06's charge −2 the added atom has pushed one of the stack's own over 2 Å away. The place given is the added atom's, and the trap may lie several Å from it.", "In charge −1 it lies 5.0 Å into the 4H-SiC from interface 2, 4H-SiC(1-100) under SiO₂."], "conventions": "Edges, levels and orbitals count from each functional's own valence edge of 4H-SiC, where that layer comes nearest to the defect. A formation energy has the Fermi level there, and exchanges atoms with graphite. A solid element has its r²SCAN structure, a dense k-mesh, and no spin unless it's Cr, Mn, Fe, Co or Ni. Atoms keep their numbers in the clean stack. The near atoms' places count from the defect's centre, with z across the layers. Each is at its periodic image nearest that, so a bond may cross the cell's edge. An IAO charge is an atom's charge in our DFT code's intrinsic atomic orbitals. A distortion includes any shift of whole layers against each other, which so small a cell can exaggerate.", "band_edges_eV": {"HSE06": {"4H-SiC": {"valence": 0.0, "conduction": 3.13}, "amorphous SiO₂": {"valence": -2.49, "conduction": 4.98}}, "HISS": {"4H-SiC": {"valence": 0.0, "conduction": 3.67}, "amorphous SiO₂": {"valence": -2.8, "conduction": 5.74}}, "TASK": {"4H-SiC": {"valence": 0.0, "conduction": 2.96}, "amorphous SiO₂": {"valence": -2.29, "conduction": 6.21}}, "r²SCAN": {"4H-SiC": {"valence": 0.0, "conduction": 2.6}, "amorphous SiO₂": {"valence": -2.07, "conduction": 4.3}}, "G₀W₀ from HSE06, in the bulk crystal, on HSE06's scale, with no like correction to the defect's levels": {"known_error": "G₀W₀'s edges aren't shown to be better than the hybrids'. It has no vertex terms or vibrations, its gap of Si is 1.41 eV, or 26% over the 1.12 measured at room temperature, and a start from r²SCAN made seven crystals' gaps 6 to 15% narrower.", "4H-SiC": {"valence": -0.68, "conduction": 3.01}}}, "lowest held charges as the Fermi level rises through the gap of 4H-SiC": {"HSE06": ["+2", "+1", "0", "−1", "−2"], "HISS": ["+2", "+1", "0", "−1", "−2"], "TASK": ["+2", "+1", "0", "−1", "−2"], "r²SCAN": ["+2", "+1", "0", "−1", "−2"]}, "charge_transition_levels": [{"charges": "+2/+1", "eV": {"HSE06": 0.79, "HISS": 0.97, "TASK": 0.67, "r²SCAN": 0.45}, "against 4H-SiC": {"in the gap": ["HSE06", "HISS", "TASK", "r²SCAN"]}, "in_HSE06": {"both_charges_can_be_the_lowest": true, "mass_weighted_distortion_angstrom_root_u": 9.8, "note": "The two charges differ in their bonds, so the distortion and any relaxation energy include that rebonding, which may have a barrier.", "from the edges of 4H-SiC, eV": {"over_valence": 0.79, "under_conduction": 2.34}, "from the edges of amorphous SiO₂, eV": {"over_valence": 3.28, "under_conduction": 4.19}, "at the fixed atoms of charge +2": {"vertical_level_eV": 1.48, "relaxation_energy_eV": 0.68}, "at the fixed atoms of charge +1": {"vertical_level_eV": 0.18, "relaxation_energy_eV": 0.61}, "eV in a cell of twice the area": 0.8}}, {"charges": "+1/0", "eV": {"HSE06": 1.52, "HISS": 1.72, "TASK": 1.28, "r²SCAN": 1.12}, "against 4H-SiC": {"in the gap": ["HSE06", "HISS", "TASK", "r²SCAN"]}, "in_HSE06": {"both_charges_can_be_the_lowest": true, "mass_weighted_distortion_angstrom_root_u": 1.4, "from the edges of 4H-SiC, eV": {"over_valence": 1.52, "under_conduction": 1.62}, "from the edges of amorphous SiO₂, eV": {"over_valence": 4.01, "under_conduction": 3.46}, "at the fixed atoms of charge +1": {"vertical_level_eV": 2.03, "relaxation_energy_eV": 0.51}, "at the fixed atoms of charge 0": {"vertical_level_eV": 1.02, "relaxation_energy_eV": 0.5}, "eV in a cell of twice the area": 1.52}}, {"charges": "0/−1", "eV": {"HSE06": 2.29, "HISS": 2.82, "TASK": 1.98, "r²SCAN": 2.0}, "against 4H-SiC": {"in the gap": ["HSE06", "HISS", "TASK", "r²SCAN"]}, "in_HSE06": {"both_charges_can_be_the_lowest": true, "mass_weighted_distortion_angstrom_root_u": 10.3, "note": "The two charges differ in their bonds, so the distortion and any relaxation energy include that rebonding, which may have a barrier.", "from the edges of 4H-SiC, eV": {"over_valence": 2.29, "under_conduction": 0.85}, "from the edges of amorphous SiO₂, eV": {"over_valence": 4.78, "under_conduction": 2.69}, "at the fixed atoms of charge 0": {"vertical_level_eV": 3.11, "relaxation_energy_eV": 0.82}, "at the fixed atoms of charge −1": {"vertical_level_eV": 1.72, "relaxation_energy_eV": 0.57}, "eV in a cell of twice the area": 2.29}}, {"charges": "−1/−2", "eV": {"HSE06": 2.92, "HISS": 3.28, "TASK": 2.68, "r²SCAN": 2.51}, "against 4H-SiC": {"in the gap": ["HSE06", "HISS", "TASK", "r²SCAN"]}, "in_HSE06": {"both_charges_can_be_the_lowest": true, "mass_weighted_distortion_angstrom_root_u": 12.7, "note": "The two charges differ in their bonds, so the distortion and any relaxation energy include that rebonding, which may have a barrier.", "from the edges of 4H-SiC, eV": {"over_valence": 2.92, "under_conduction": 0.22}, "from the edges of amorphous SiO₂, eV": {"over_valence": 5.4, "under_conduction": 2.07}, "at the fixed atoms of charge −1": {"vertical_level_eV": 3.42, "relaxation_energy_eV": 0.5}, "at the fixed atoms of charge −2": {"vertical_level_eV": 2.33, "relaxation_energy_eV": 0.59}, "eV in a cell of twice the area": 2.84}}], "U = E(q+1) + E(q−1) − 2E(q), in eV, by q": {"+1": {"HSE06": 0.72, "HISS": 0.76, "TASK": 0.61, "r²SCAN": 0.67}, "0": {"HSE06": 0.77, "HISS": 1.1, "TASK": 0.7, "r²SCAN": 0.88}, "−1": {"HSE06": 0.63, "HISS": 0.46, "TASK": 0.71, "r²SCAN": 0.52}}, "charge_states": [{"charge": "+2", "formation_energy_eV": {"HSE06": 4.17, "HISS": 3.83, "r²SCAN": 4.71}, "in_HSE06": {"net_spin_moment_mu_B": 0, "atoms": [{"atom": "C266", "bonds_angstrom": {"C88": 1.256, "Si86": 1.891, "Si63": 1.896}, "bond_angles_degrees": [110.2, 113.6, 136.2], "iao_charge": -0.28}, {"atom": "Si63", "bonds_angstrom": {"C52": 1.833, "C56": 1.833, "C64": 1.864, "C266": 1.896}, "bond_angles_degrees": [94.6, 94.9, 114.8, 114.9, 115.2, 118.6], "iao_charge": 1.11, "iao_charge_in_the_clean_stack": 1.06}, {"atom": "C88", "bonds_angstrom": {"C266": 1.256, "Si95": 1.879, "Si92": 1.898}, "bond_angles_degrees": [108.6, 114.3, 137.1], "iao_charge": -0.3, "iao_charge_in_the_clean_stack": -1.06}, {"atom": "Si86", "bonds_angstrom": {"C72": 1.834, "C71": 1.838, "C104": 1.851, "C266": 1.891}, "bond_angles_degrees": [94.4, 94.5, 111.2, 115.1, 116.6, 119.4], "iao_charge": 1.13, "iao_charge_in_the_clean_stack": 1.07}], "new_bonds_angstrom": {"Si63–C266": 1.9, "Si86–C266": 1.89, "C88–C266": 1.26}, "broken_bonds_angstrom": {"Si63–C88": 2.61, "Si86–C88": 2.66}, "largest_move_of_a_host_atom_angstrom": {"within 5 Å": 0.62, "beyond": 0.09}, "localised_orbitals": [{"eV": 1.38, "spin": "both", "filling": 0.0, "share_on_the_near_atoms": 0.75, "largest_shares": {"C88": 0.38, "C266": 0.15}}, {"eV": 1.5, "spin": "both", "filling": 0.0, "share_on_the_near_atoms": 0.8, "largest_shares": {"C266": 0.4, "C88": 0.14}}], "included_correction_for_periodic_images_eV": 0.32, "near_atoms_angstrom": {"C71": [-0.07, -0.39, -0.64], "Si86": [1.51, -0.05, 0.23], "Si85": [-1.57, 0.29, 0.29], "C266": [1.5, 1.8, -0.19], "Si69": [-0.07, -2.28, -0.63], "Si50": [-0.04, 0.26, -2.43], "C104": [1.52, -0.32, 2.06], "C102": [-1.55, -0.32, 2.05], "C87": [-1.55, 2.19, 0.29], "Si117": [-0.03, 0.3, 2.97], "C88": [1.55, 2.54, 0.83], "C68": [-3.09, -0.32, -0.62], "C72": [3.1, -0.38, -0.62], "C52": [-0.07, 2.16, -2.41], "C84": [1.51, -2.85, 0.28], "Si92": [-0.23, 2.94, 1.36], "C83": [-1.59, -2.85, 0.28], "Si63": [1.51, 2.84, -1.77], "C56": [3.08, 2.16, -2.39], "Si95": [3.29, 2.96, 1.4], "C64": [1.51, 4.69, -1.48]}}, "change of HSE06's formation energy in a cell of twice the area, eV": 0.01, "higher_forms_without_the_electronic_search": {"r²SCAN": [{"eV_higher": 0.05, "net_spin_moment_mu_B": 0, "new_bonds_angstrom": {"Si63–C266": 1.89, "C88–C266": 1.26, "Si95–C266": 1.87}, "broken_bonds_angstrom": {"Si63–C88": 2.6, "C88–Si95": 2.64}}, {"eV_higher": 0.97, "net_spin_moment_mu_B": 0, "new_bonds_angstrom": {"C71–C266": 1.47, "C84–Si86": 2.15, "Si86–C266": 1.74, "C88–C266": 1.46}, "broken_bonds_angstrom": {"C71–Si86": 2.44, "Si86–C88": 2.76}}, {"eV_higher": 1.1, "net_spin_moment_mu_B": 0, "new_bonds_angstrom": {"C71–C266": 1.48, "C83–Si85": 2.19, "Si85–C266": 1.72, "C87–C266": 1.45}, "broken_bonds_angstrom": {"C71–Si85": 2.33, "Si85–C87": 2.79}}]}}, {"charge": "+1", "formation_energy_eV": {"HSE06": 4.96, "HISS": 4.8, "r²SCAN": 5.16}, "in_HSE06": {"net_spin_moment_mu_B": 1, "atoms": [{"atom": "C266", "bonds_angstrom": {"C71": 1.302, "Si86": 1.824, "Si85": 1.835}, "bond_angles_degrees": [108.2, 113.2, 138.6], "iao_charge": -0.4}, {"atom": "C71", "bonds_angstrom": {"C266": 1.302, "Si69": 1.824, "Si50": 1.837}, "bond_angles_degrees": [111.6, 114.0, 134.5], "iao_charge": -0.5, "iao_charge_in_the_clean_stack": -1.07}, {"atom": "Si85", "bonds_angstrom": {"C87": 1.834, "C266": 1.835, "C102": 1.854, "C68": 1.875}, "bond_angles_degrees": [93.8, 98.4, 113.4, 114.5, 116.0, 118.1], "iao_charge": 1.1, "iao_charge_in_the_clean_stack": 1.07}, {"atom": "Si86", "bonds_angstrom": {"C266": 1.824, "C104": 1.831, "C88": 1.861, "C72": 1.866}, "bond_angles_degrees": [94.2, 98.9, 112.8, 114.3, 115.4, 118.3], "iao_charge": 1.1, "iao_charge_in_the_clean_stack": 1.07}], "new_bonds_angstrom": {"C71–C266": 1.3, "Si85–C266": 1.84, "Si86–C266": 1.82}, "broken_bonds_angstrom": {"C71–Si85": 2.56, "C71–Si86": 2.62}, "largest_move_of_a_host_atom_angstrom": {"within 5 Å": 0.62, "beyond": 0.12}, "hirshfeld_spins": {"C71": 0.35, "C266": 0.2, "Si69": 0.06}, "hyperfine_couplings_MHz": [{"atom": "C71", "isotope": "C-13", "isotropic": 24.9, "principal_values": [-22.9, -19.0, 116.6]}, {"atom": "Si86", "isotope": "Si-29", "isotropic": -63.1, "principal_values": [-78.1, -55.9, -55.2]}, {"atom": "Si85", "isotope": "Si-29", "isotropic": -64.5, "principal_values": [-77.4, -58.3, -57.6]}, {"atom": "C266", "isotope": "C-13", "isotropic": 0.1, "principal_values": [-34.0, -22.4, 56.6]}], "localised_orbitals": [{"eV": 0.29, "spin": "up", "filling": 1.0, "share_on_the_near_atoms": 0.79, "largest_shares": {"C71": 0.32, "C266": 0.2}}, {"eV": 1.93, "spin": "up", "filling": 0.0, "share_on_the_near_atoms": 0.79, "largest_shares": {"C266": 0.34, "C71": 0.19}}, {"eV": 2.13, "spin": "down", "filling": 0.0, "share_on_the_near_atoms": 0.79, "largest_shares": {"C266": 0.34, "C71": 0.17, "Si69": 0.06}}, {"eV": 2.36, "spin": "down", "filling": 0.0, "share_on_the_near_atoms": 0.75, "largest_shares": {"C71": 0.33, "C266": 0.17}}], "included_correction_for_periodic_images_eV": 0.08, "near_atoms_angstrom": {"C266": [0.01, 0.07, -0.04], "C71": [-0.03, -0.7, -1.09], "Si85": [-1.71, 0.47, 0.44], "Si86": [1.71, 0.4, 0.54], "Si69": [0.01, -2.48, -0.7], "C102": [-1.55, -0.31, 2.11], "Si50": [-0.09, 0.28, -2.65], "C104": [1.58, -0.32, 2.21], "C88": [1.55, 2.25, 0.36], "C87": [-1.61, 2.3, 0.33], "Si117": [0.0, 0.32, 3.02], "Si92": [-0.02, 2.85, 1.22], "C72": [3.04, -0.32, -0.55], "C68": [-3.06, -0.3, -0.61], "C52": [-0.04, 2.13, -2.34], "C83": [-1.55, -2.86, 0.26], "C84": [1.53, -2.87, 0.3]}}, "change of HSE06's formation energy in a cell of twice the area, eV": 0.01, "higher_forms_without_the_electronic_search": {"r²SCAN": [{"eV_higher": 0.14, "net_spin_moment_mu_B": 1, "new_bonds_angstrom": {"Si63–C266": 1.81, "C88–C266": 1.31, "Si92–C266": 1.82}, "broken_bonds_angstrom": {"Si63–C88": 2.63, "C88–Si92": 2.59}}, {"eV_higher": 0.29, "net_spin_moment_mu_B": 1, "new_bonds_angstrom": {"Si69–C266": 2.07, "C71–C266": 1.3, "Si85–C266": 2.08, "Si86–C266": 1.8}, "broken_bonds_angstrom": {"C71–Si86": 2.87}}, {"eV_higher": 1.13, "net_spin_moment_mu_B": 1, "new_bonds_angstrom": {"C71–C266": 1.53, "Si86–C266": 1.7, "C88–C266": 1.51}, "broken_bonds_angstrom": {"C71–Si86": 2.46, "Si86–C88": 2.72}}, {"eV_higher": 1.28, "net_spin_moment_mu_B": 1, "new_bonds_angstrom": {"C71–C266": 1.54, "Si85–C266": 1.69, "C87–C266": 1.49}, "broken_bonds_angstrom": {"C71–Si85": 2.35, "Si85–C87": 2.76}}]}}, {"charge": "0", "formation_energy_eV": {"HSE06": 6.48, "HISS": 6.52, "r²SCAN": 6.28}, "in_HSE06": {"net_spin_moment_mu_B": 2, "atoms": [{"atom": "C266", "bonds_angstrom": {"C71": 1.359, "Si86": 1.778, "Si85": 1.786}, "bond_angles_degrees": [107.4, 114.4, 137.8], "iao_charge": -0.64}, {"atom": "C71", "bonds_angstrom": {"C266": 1.359, "Si69": 1.778, "Si50": 1.778}, "bond_angles_degrees": [107.9, 115.0, 136.8], "iao_charge": -0.62, "iao_charge_in_the_clean_stack": -1.07}, {"atom": "Si85", "bonds_angstrom": {"C266": 1.786, "C102": 1.852, "C87": 1.859, "C68": 1.895}, "bond_angles_degrees": [96.7, 100.1, 111.4, 113.5, 116.6, 117.2], "iao_charge": 1.1, "iao_charge_in_the_clean_stack": 1.07}, {"atom": "Si86", "bonds_angstrom": {"C266": 1.778, "C104": 1.854, "C88": 1.861, "C72": 1.887}, "bond_angles_degrees": [97.5, 99.8, 112.1, 113.4, 115.6, 117.0], "iao_charge": 1.1, "iao_charge_in_the_clean_stack": 1.07}], "new_bonds_angstrom": {"C71–C266": 1.36, "Si85–C266": 1.79, "Si86–C266": 1.78}, "broken_bonds_angstrom": {"C71–Si85": 2.55, "C71–Si86": 2.65}, "largest_move_of_a_host_atom_angstrom": {"within 5 Å": 0.68, "beyond": 0.11}, "hirshfeld_spins": {"C266": 0.54, "C71": 0.53, "Si69": 0.12, "Si50": 0.1}, "hyperfine_couplings_MHz": [{"atom": "C266", "isotope": "C-13", "isotropic": 18.4, "principal_values": [-14.8, -1.4, 71.4]}, {"atom": "C71", "isotope": "C-13", "isotropic": 12.1, "principal_values": [-19.2, -6.3, 61.7]}, {"atom": "Si50", "isotope": "Si-29", "isotropic": -48.7, "principal_values": [-58.5, -44.0, -43.6]}, {"atom": "Si69", "isotope": "Si-29", "isotropic": -44.8, "principal_values": [-51.7, -42.6, -40.1]}], "localised_orbitals": [{"eV": 0.96, "spin": "up", "filling": 1.0, "share_on_the_near_atoms": 0.78, "largest_shares": {"C71": 0.4, "C266": 0.12}}, {"eV": 1.16, "spin": "up", "filling": 1.0, "share_on_the_near_atoms": 0.81, "largest_shares": {"C266": 0.41, "C71": 0.12}}, {"eV": 3.07, "spin": "down", "filling": 0.0, "share_on_the_near_atoms": 0.66, "largest_shares": {"C71": 0.35, "C266": 0.07, "Si69": 0.06}}, {"eV": 3.36, "spin": "down", "filling": 0.0, "share_on_the_near_atoms": 0.66, "largest_shares": {"C266": 0.33, "C71": 0.07}}], "included_correction_for_periodic_images_eV": 0.0, "near_atoms_angstrom": {"C266": [0.0, 0.0, 0.0], "C71": [-0.07, -0.72, -1.15], "Si86": [1.65, 0.42, 0.5], "Si85": [-1.67, 0.41, 0.48], "Si69": [-0.04, -2.44, -0.72], "Si50": [-0.04, 0.25, -2.64], "C102": [-1.6, -0.31, 2.18], "C104": [1.58, -0.31, 2.21], "C88": [1.57, 2.27, 0.37], "C87": [-1.6, 2.27, 0.34], "Si117": [-0.01, 0.32, 3.01], "Si92": [-0.02, 2.84, 1.21], "C72": [3.03, -0.31, -0.56], "C68": [-3.06, -0.3, -0.59], "C52": [-0.02, 2.12, -2.34], "C84": [1.5, -2.86, 0.29], "C83": [-1.57, -2.88, 0.28]}}, "change of HSE06's formation energy in a cell of twice the area, eV": 0.01, "higher_forms_without_the_electronic_search": {"HSE06": [{"eV_higher": 0.05, "net_spin_moment_mu_B": 0, "new_bonds_angstrom": {"Si49–C266": 1.8, "Si66–C266": 1.91, "C68–C266": 1.36, "Si85–C266": 2.13}, "broken_bonds_angstrom": {"Si49–C68": 2.85}}], "r²SCAN": [{"eV_higher": 0.19, "net_spin_moment_mu_B": 0, "new_bonds_angstrom": {"Si49–C266": 1.79, "Si66–C266": 1.9, "C68–C266": 1.37, "Si85–C266": 2.16}, "broken_bonds_angstrom": {"Si49–C68": 2.85}}, {"eV_higher": 0.32, "net_spin_moment_mu_B": 0, "new_bonds_angstrom": {"Si69–C266": 1.78, "C71–C266": 1.34, "Si86–C266": 1.78}, "broken_bonds_angstrom": {"Si69–C71": 2.51, "C71–Si86": 2.66}}, {"eV_higher": 0.39, "net_spin_moment_mu_B": 0, "new_bonds_angstrom": {"Si50–C266": 1.79, "Si69–C266": 1.89, "C71–C266": 1.36, "Si85–C266": 2.07}, "broken_bonds_angstrom": {"Si50–C71": 2.84}}, {"eV_higher": 0.61, "net_spin_moment_mu_B": 0, "new_bonds_angstrom": {"Si69–C266": 1.78, "C71–C266": 1.34, "Si85–C266": 1.78}, "broken_bonds_angstrom": {"Si69–C71": 2.53, "C71–Si85": 2.63}}, {"eV_higher": 0.66, "net_spin_moment_mu_B": 0, "new_bonds_angstrom": {"Si60–C266": 1.88, "Si85–C266": 1.72, "C87–C266": 1.37}, "broken_bonds_angstrom": {"Si85–C87": 2.85}}]}}, {"charge": "−1", "formation_energy_eV": {"HSE06": 8.77, "HISS": 9.34, "r²SCAN": 8.28}, "in_HSE06": {"net_spin_moment_mu_B": 1, "atoms": [{"atom": "C266", "bonds_angstrom": {"C68": 1.434, "Si49": 1.754, "Si66": 1.883, "Si85": 2.054}, "bond_angles_degrees": [62.1, 68.0, 102.0, 125.3, 127.2, 132.4], "iao_charge": -0.8}, {"atom": "Si49", "bonds_angstrom": {"C266": 1.754, "C51": 1.879, "C36": 1.881, "C39": 1.892}, "bond_angles_degrees": [89.6, 108.9, 110.4, 113.2, 115.8, 117.2], "iao_charge": 1.04, "iao_charge_in_the_clean_stack": 1.06}, {"atom": "C68", "bonds_angstrom": {"C266": 1.434, "Si78": 1.77, "Si85": 1.876, "Si66": 1.891}, "bond_angles_degrees": [67.4, 75.4, 108.7, 124.8, 126.1, 128.6], "iao_charge": -0.84, "iao_charge_in_the_clean_stack": -1.06}], "new_bonds_angstrom": {"Si49–C266": 1.75, "Si66–C266": 1.88, "C68–C266": 1.43, "Si85–C266": 2.05}, "broken_bonds_angstrom": {"Si49–C68": 2.86}, "largest_move_of_a_host_atom_angstrom": {"within 5 Å": 0.69, "beyond": 0.12}, "hirshfeld_spins": {"C266": 0.29, "C68": 0.18, "Si85": 0.09, "Si49": 0.05}, "hyperfine_couplings_MHz": [{"atom": "C266", "isotope": "C-13", "isotropic": 43.7, "principal_values": [5.3, 6.4, 119.3]}, {"atom": "C71", "isotope": "C-13", "isotropic": 55.1, "principal_values": [50.0, 50.3, 65.0]}, {"atom": "C68", "isotope": "C-13", "isotropic": 9.2, "principal_values": [-13.0, -12.0, 52.7]}, {"atom": "Si78", "isotope": "Si-29", "isotropic": -22.9, "principal_values": [-30.3, -19.7, -18.6]}], "localised_orbitals": [{"eV": 1.45, "spin": "up", "filling": 1.0, "share_on_the_near_atoms": 0.76, "largest_shares": {"C266": 0.26, "C68": 0.21, "Si66": 0.05, "Si49": 0.05}}, {"eV": 1.64, "spin": "down", "filling": 1.0, "share_on_the_near_atoms": 0.76, "largest_shares": {"C266": 0.25, "C68": 0.21, "Si66": 0.07, "C47": 0.05}}, {"eV": 1.85, "spin": "up", "filling": 1.0, "share_on_the_near_atoms": 0.76, "largest_shares": {"C266": 0.27, "C68": 0.2, "Si85": 0.06, "C71": 0.04}}, {"eV": 3.38, "spin": "down", "filling": 0.0, "share_on_the_near_atoms": 0.66, "largest_shares": {"C266": 0.23, "C68": 0.14, "Si85": 0.06, "C71": 0.04}}], "included_correction_for_periodic_images_eV": 0.08, "near_atoms_angstrom": {"C71": [0.02, -0.33, -0.57], "Si85": [-1.52, 0.27, 0.36], "Si86": [1.54, 0.3, 0.31], "Si69": [-0.04, -2.21, -0.6], "Si50": [-0.04, 0.28, -2.38], "C104": [1.53, -0.32, 2.1], "C102": [-1.49, -0.33, 2.15], "C88": [1.52, 2.19, 0.32], "C87": [-1.57, 2.16, 0.29], "C266": [-2.57, -0.51, -1.22], "Si117": [0.01, 0.3, 3.01], "Si92": [-0.03, 2.8, 1.18], "C72": [3.07, -0.33, -0.57], "C52": [-0.03, 2.17, -2.35], "C84": [1.51, -2.85, 0.29], "C68": [-3.23, -0.45, 0.05], "C83": [-1.53, -2.89, 0.3], "Si66": [-3.03, -2.22, -0.58], "C39": [-1.45, -0.32, -3.53], "Si49": [-3.0, 0.36, -2.68], "C51": [-3.1, 2.22, -2.43], "Si78": [-4.75, 0.35, 0.47], "C36": [-4.64, -0.3, -3.33]}}, "change of HSE06's formation energy in a cell of twice the area, eV": 0.02, "higher_forms_without_the_electronic_search": {"HSE06": [{"eV_higher": 0.13, "net_spin_moment_mu_B": 1, "new_bonds_angstrom": {"Si50–C266": 1.8, "Si69–C266": 1.88, "C71–C84": 1.41, "Si85–C266": 1.8, "Si86–C266": 1.96}, "broken_bonds_angstrom": {"Si50–C71": 3.63, "Si69–C84": 2.85, "C71–Si85": 3.65}}, {"eV_higher": 0.17, "net_spin_moment_mu_B": 1, "new_bonds_angstrom": {"Si50–C266": 1.85, "Si69–C266": 1.89, "C71–C84": 1.41, "C71–Si103": 1.72, "Si85–C266": 1.86, "Si86–C266": 1.93}, "broken_bonds_angstrom": {"Si50–C71": 4.22, "Si69–C71": 2.3, "C71–Si85": 3.9, "C84–Si103": 2.85}}], "r²SCAN": [{"eV_higher": 0.14, "net_spin_moment_mu_B": 1, "new_bonds_angstrom": {"Si50–C266": 1.86, "Si69–C266": 1.89, "C71–C84": 1.42, "C71–Si103": 1.72, "Si85–C266": 1.87, "Si86–C266": 1.94}, "broken_bonds_angstrom": {"Si50–C71": 4.24, "Si69–C71": 2.32, "C71–Si85": 3.91, "C84–Si103": 2.85}}, {"eV_higher": 0.26, "net_spin_moment_mu_B": 1, "new_bonds_angstrom": {"Si50–C266": 1.75, "Si69–C266": 1.87, "C71–C266": 1.44, "Si85–C266": 1.98}, "broken_bonds_angstrom": {"Si50–C71": 2.85}}, {"eV_higher": 0.39, "net_spin_moment_mu_B": 1, "new_bonds_angstrom": {"C71–C266": 1.4, "Si85–C266": 1.76, "Si86–C266": 1.76}, "broken_bonds_angstrom": {"C71–Si85": 2.57, "C71–Si86": 2.64}}, {"eV_higher": 0.46, "net_spin_moment_mu_B": 1, "new_bonds_angstrom": {"Si50–C266": 1.76, "C71–C266": 1.39, "Si85–C266": 1.76}, "broken_bonds_angstrom": {"Si50–C71": 2.54, "C71–Si85": 2.63}}, {"eV_higher": 0.77, "net_spin_moment_mu_B": 1, "new_bonds_angstrom": {"Si50–C266": 1.76, "C71–C266": 1.4, "Si86–C266": 1.76}, "broken_bonds_angstrom": {"Si50–C71": 2.49, "C71–Si86": 2.68}}]}}, {"charge": "−2", "formation_energy_eV": {"HSE06": 11.69, "HISS": 12.63, "r²SCAN": 10.79}, "in_HSE06": {"net_spin_moment_mu_B": 0, "atoms": [{"atom": "C266", "bonds_angstrom": {"Si50": 1.79, "Si85": 1.791, "Si69": 1.884, "Si86": 1.951}, "bond_angles_degrees": [95.1, 105.9, 106.5, 112.3, 113.7, 119.8], "iao_charge": -1.08}, {"atom": "Si50", "bonds_angstrom": {"C266": 1.79, "C52": 1.87, "C40": 1.89, "C39": 1.905}, "bond_angles_degrees": [105.9, 107.9, 108.8, 110.5, 110.6, 113.0], "iao_charge": 1.08, "iao_charge_in_the_clean_stack": 1.07}, {"atom": "C71", "bonds_angstrom": {"C84": 1.471, "Si69": 1.699, "Si86": 1.92, "Si70": 1.963}, "bond_angles_degrees": [62.7, 90.8, 102.7, 126.4, 129.0, 136.7], "iao_charge": -0.98, "iao_charge_in_the_clean_stack": -1.07}, {"atom": "Si69", "bonds_angstrom": {"C71": 1.699, "C83": 1.865, "C48": 1.871, "C266": 1.884}, "bond_angles_degrees": [84.7, 110.2, 112.8, 112.8, 116.3, 116.8], "iao_charge": 1.04, "iao_charge_in_the_clean_stack": 1.05}, {"atom": "C84", "bonds_angstrom": {"C71": 1.471, "Si82": 1.785, "Si103": 1.802, "Si70": 1.835}, "bond_angles_degrees": [71.9, 87.0, 115.6, 119.9, 122.0, 124.4], "iao_charge": -0.9, "iao_charge_in_the_clean_stack": -1.05}, {"atom": "Si85", "bonds_angstrom": {"C266": 1.791, "C87": 1.866, "C68": 1.884, "C102": 1.899}, "bond_angles_degrees": [104.7, 107.5, 109.9, 110.7, 111.5, 112.5], "iao_charge": 1.08, "iao_charge_in_the_clean_stack": 1.07}], "new_bonds_angstrom": {"Si50–C266": 1.79, "Si69–C266": 1.88, "Si70–C71": 1.96, "C71–C84": 1.47, "Si85–C266": 1.79, "Si86–C266": 1.95}, "broken_bonds_angstrom": {"Si50–C71": 3.61, "Si69–C84": 2.86, "C71–Si85": 3.68}, "largest_move_of_a_host_atom_angstrom": {"within 5 Å": 2.14, "beyond": 0.17}, "localised_orbitals": [{"eV": 1.65, "spin": "both", "filling": 1.0, "share_on_the_near_atoms": 0.49, "largest_shares": {"C71": 0.25, "C84": 0.13, "Si69": 0.06, "Si86": 0.06}}, {"eV": 2.44, "spin": "both", "filling": 1.0, "share_on_the_near_atoms": 0.43, "largest_shares": {"C71": 0.3, "C84": 0.14, "Si70": 0.06, "C75": 0.05}}], "included_correction_for_periodic_images_eV": 0.32, "near_atoms_angstrom": {"C266": [-0.24, -0.18, -0.74], "Si86": [1.44, -0.13, 0.24], "Si85": [-1.63, 0.36, 0.25], "Si69": [-0.34, -2.06, -0.81], "C71": [1.17, -2.01, -0.03], "Si50": [-0.1, 0.37, -2.44], "C102": [-1.52, -0.32, 2.02], "C88": [1.51, 2.12, 0.31], "C104": [1.57, -0.37, 2.15], "C87": [-1.59, 2.23, 0.29], "Si117": [0.03, 0.28, 2.94], "Si92": [0.0, 2.78, 1.16], "C72": [3.15, -0.32, -0.58], "C68": [-3.15, -0.31, -0.63], "C52": [-0.05, 2.23, -2.38], "C83": [-1.66, -2.86, 0.24], "Si103": [1.62, -2.27, 2.17], "C40": [1.48, -0.31, -3.22], "C84": [1.93, -3.1, 0.6], "C39": [-1.6, -0.31, -3.4], "C48": [-0.17, -2.85, -2.5], "Si70": [3.05, -2.23, -0.56], "Si82": [1.58, -4.84, 0.36]}}, "change of HSE06's formation energy in a cell of twice the area, eV": -0.06, "higher_forms_without_the_electronic_search": {"HSE06": [{"eV_higher": 0.04, "net_spin_moment_mu_B": 0, "new_bonds_angstrom": {"Si50–C266": 1.85, "Si69–C266": 1.9, "Si70–C71": 1.94, "C71–C84": 1.47, "C71–Si103": 1.7, "Si85–C266": 1.86, "Si86–C266": 1.94}, "broken_bonds_angstrom": {"Si50–C71": 4.25, "Si69–C71": 2.34, "C71–Si85": 3.98, "C84–Si103": 2.85}}], "r²SCAN": [{"eV_higher": 0.04, "net_spin_moment_mu_B": 0, "new_bonds_angstrom": {"Si49–C266": 1.73, "Si66–C266": 1.9, "C68–C266": 1.52, "Si85–C266": 1.89}, "broken_bonds_angstrom": {"Si49–C68": 2.88}}, {"eV_higher": 0.2, "net_spin_moment_mu_B": 0, "new_bonds_angstrom": {"Si63–C266": 1.8, "Si82–C88": 1.92, "Si86–C266": 1.78, "C88–C266": 1.47, "Si92–C266": 1.83}, "broken_bonds_angstrom": {"Si86–C88": 2.9}}, {"eV_higher": 0.34, "net_spin_moment_mu_B": 0, "new_bonds_angstrom": {"Si50–C266": 1.72, "Si69–C266": 1.87, "C71–C266": 1.51, "Si85–C266": 1.88}, "broken_bonds_angstrom": {"Si50–C71": 2.87}}, {"eV_higher": 0.51, "net_spin_moment_mu_B": 0, "new_bonds_angstrom": {"Si50–C266": 1.84, "Si69–C266": 1.89, "C71–C266": 1.5, "Si85–C266": 1.73}, "broken_bonds_angstrom": {"C71–Si85": 2.83}}, {"eV_higher": 1.13, "net_spin_moment_mu_B": 0, "new_bonds_angstrom": {"Si50–C266": 1.91, "C71–C266": 1.49, "Si85–C266": 1.85, "Si86–C266": 1.7}, "broken_bonds_angstrom": {"C71–Si86": 2.88}}, {"eV_higher": 1.18, "net_spin_moment_mu_B": 0, "new_bonds_angstrom": {"Si50–C266": 2.01, "C71–C266": 1.45, "Si85–C266": 1.77, "Si86–C266": 1.76}, "broken_bonds_angstrom": {"C71–Si85": 2.53, "C71–Si86": 2.73}}]}}], "to_add_to_HSE06's_formation_energies_eV": {"with C from 4H-SiC that is in equilibrium with the element Si": 0.55}, "charges_tried_and_not_held": {"r²SCAN": {"+4": "a hole lay in the stack's own filled states, wholly or in part", "+3": "a hole lay in the stack's own filled states, wholly or in part"}}, "agreement_of_the_functionals": {"formation_energies_of_one_sign": "5 of 5"}, "run_times": ["r²SCAN relaxation in our DFT code, 62 runs (265 to 266 atoms): 40 to 737 s each on 16 vCPUs (AMD EPYC, AMD EPYC 9755, Intel Xeon, Intel Xeon 6975P-C).", "search of the defect's forms with the learned potential PET-MAD, 2 runs (266 atoms): 615 to 655 s each on 16 vCPUs (AMD EPYC).", "r²SCAN single point with a search for lower states in our DFT code, 7 runs (265 to 266 atoms): 95 to 599 s each on 16 vCPUs (AMD EPYC, AMD EPYC 9755, Intel Xeon).", "r²SCAN rough single points on the proposed forms in our DFT code, 8 runs (266 atoms): 50 to 204 s each on 16 vCPUs (AMD EPYC, AMD EPYC 9755, Intel Xeon, Intel Xeon 6975P-C).", "relaxations with a learned potential, and not DFT, 10 runs (266 atoms): 4 to 16 s each on one shared H100.", "HSE06 relaxation in our DFT code, 11 runs (265 to 266 atoms): 210 to 880 s each on 16 vCPUs (AMD EPYC, Intel Xeon).", "HSE06 single point with a search for lower states in our DFT code (265 atoms): 29 s on one H200.", "HSE06 single point with a search for lower states in our DFT code, 5 runs (266 atoms): 399 to 2,005 s each on 32 vCPUs (AMD EPYC, Intel Xeon).", "HISS single point with a search for lower states in our DFT code, 6 runs (265 to 266 atoms): 44 to 72 s each on one H100.", "TASK single point with a search for lower states in our DFT code, 5 runs (266 atoms): 11 to 21 s each on one H100.", "TASK single point with a search for lower states in our DFT code (265 atoms): 78 s on 16 vCPUs (AMD EPYC).", "HSE06 single point with a search for lower states in our DFT code, 8 runs (266 atoms): 30 to 80 s each on one H100.", "r²SCAN relaxation in our DFT code (265 atoms): 15 s on one H100.", "HSE06 relaxation in our DFT code, 6 runs (530 to 531 atoms): 26 to 53 s each on one H100."]}